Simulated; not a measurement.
{"material": "amorphous Ga₂Hf₂O₇ on InGaAs₂", "family": "amorphous insulators on silicon, germanium and other cubic channels", "design": {"channel": "InGaAs2", "host": "Ga", "guest": "Hf", "share": 0.5, "nitrogen": 0}, "what": "one cell of amorphous Ga₂Hf₂O₇", "formula": "Ga20Hf20O70", "method": "Quenched from the melt with the learned potential PET-MAD, which also gave the vibrations, and relaxed with its cell in r²SCAN (our DFT code). The gap with vibrations is from one snapshot, so its difference from the gap at rest is noisy. A gap is at Γ. It passes over one filled level for every 20 anions, and up to as many empty ones that are spread over fewer than ten atoms. The optical permittivity is from r²SCAN in VASP.", "check_against_measurements": {"summary": "This method failed its check, against internal photoemission from one group on 12 channels and photoemission from seven groups on silicon. Between channels, a change in the insulator's conduction edge over the channel's valence edge was 0.68 eV off (root mean square), where 0.5 was allowed and predicting no change gives 0.70. A change of insulator was 0.69 eV off for electrons, against 0.64, and 0.87 for holes, against 0.92. Without silica, both were about twice as far off as predicting no change. Against internal photoemission, the conduction edges of insulators other than silica lay 0.5 eV too low on silicon, on average, and 0.5 eV too high on germanium. Barriers for holes were 0.7 eV too high on average, and Al₂O₃'s and HfO₂'s on silicon 0.9 to 2.3 eV too high. Nine of the alloy channels weren't compared, SiGe among them. The channel's gap, which the barrier for electrons subtracts, is unchecked, as are the density, the permittivity and the bonds.", "properties": {}}, "caveats": ["By our own rule, a cell is partly crystallised if its cations' strongest Bragg peak is over half a perfect crystal's. Glassy ones have 0.15 to 0.4 of it, and some lie between.", "The hybrid's gaps of these glasses can miss those of real films by about 2 eV either way. Silica's is 9.9 eV against a measured 8.9 (Afanas'ev and Stesmans, 2000)."], "quench_ps": 14.1, "partly_crystallised": false, "density_g_cm3": 7.184, "optical_permittivity_zz": 3.744, "gap_ev": {"r2scan": 3.813, "hse06": 4.907, "dielectric_dependent_pbe0": 5.817, "dielectric_dependent_pbe0_with_vibrations": 5.587}, "cations": {"Ga": {"anions_around": 4.25, "median_bond_angstrom": 1.86}, "Hf": {"anions_around": 6.25, "median_bond_angstrom": 2.106}}, "largest_force_left_ev_angstrom": 0.046, "structure_from_learned_potential": {"lattice_angstrom": [[11.254, 0.0, 0.0], [0.0, 11.254, 0.0], [0.0, 0.0, 11.254]], "sites_fractional": [["O", 0.6497, 0.9341, 0.2036], ["O", 0.36, 0.1907, 0.6623], ["O", 0.5367, 0.109, 0.4802], ["O", 0.0404, 0.6823, 0.365], ["O", 0.4861, 0.9301, 0.6892], ["Ga", 0.5668, 0.6425, 0.7158], ["O", 0.7093, 0.1781, 0.3031], ["O", 0.3159, 0.4102, 0.2594], ["O", 0.2352, 0.9027, 0.2797], ["Hf", 0.2708, 0.5002, 0.1102], ["O", 0.5766, 0.9117, 0.9646], ["Ga", 0.0329, 0.3158, 0.1566], ["O", 0.899, 0.6176, 0.03], ["O", 0.2478, 0.6377, 0.2235], ["Ga", 0.7022, 0.4292, 0.5855], ["O", 0.7557, 0.698, 0.4199], ["Ga", 0.1966, 0.646, 0.379], ["Hf", 0.7472, 0.3578, 0.2986], ["Ga", 0.0359, 0.3165, 0.8745], ["Hf", 0.3302, 0.829, 0.6988], ["Ga", 0.7747, 0.5531, 0.1147], ["O", 0.4779, 0.2246, 0.2444], ["O", 0.6114, 0.1419, 0.0566], ["Ga", 0.9055, 0.9847, 0.8746], ["O", 0.4077, 0.5743, 0.0155], ["O", 0.5197, 0.8996, 0.3763], ["O", 0.4197, 0.0335, 0.1814], ["O", 0.4131, 0.7782, 0.8546], ["O", 0.571, 0.5701, 0.8623], ["O", 0.902, 0.662, 0.5878], ["O", 0.0481, 0.1211, 0.547], ["Ga", 0.4489, 0.4617, 0.8949], ["O", 0.6332, 0.0886, 0.7274], ["O", 0.8102, 0.4125, 0.461], ["O", 0.7998, 0.1104, 0.8826], ["O", 0.3745, 0.4368, 0.7563], ["Hf", 0.7568, 0.2273, 0.7452], ["Hf", 0.9006, 0.0119, 0.5491], ["Hf", 0.9106, 0.5695, 0.4229], ["O", 0.9967, 0.7321, 0.8467], ["Hf", 0.4364, 0.1946, 0.0691], ["O", 0.1111, 0.4386, 0.0933], ["O", 0.8431, 0.7962, 0.2302], ["O", 0.4323, 0.6883, 0.6318], ["O", 0.5954, 0.5473, 0.5813], ["Hf", 0.2073, 0.0678, 0.9116], ["O", 0.232, 0.9921, 0.7472], ["Ga", 0.2704, 0.3207, 0.7303], ["Hf", 0.2068, 0.3499, 0.42], ["O", 0.6966, 0.316, 0.8826], ["O", 0.0493, 0.8171, 0.1396], ["O", 0.046, 0.0298, 0.9325], ["O", 0.596, 0.4321, 0.348], ["Hf", 0.2243, 0.0917, 0.5841], ["Ga", 0.0399, 0.5967, 0.9265], ["O", 0.9581, 0.2364, 0.7543], ["Hf", 0.5163, 0.7097, 0.982], ["Hf", 0.6485, 0.7651, 0.286], ["Ga", 0.4582, 0.3633, 0.3189], ["O", 0.6864, 0.7467, 0.7162], ["O", 0.1796, 0.6436, 0.0051], ["O", 0.0357, 0.4273, 0.4527], ["Hf", 0.0126, 0.7726, 0.6804], ["Hf", 0.7699, 0.2386, 0.0203], ["O", 0.9066, 0.2731, 0.2512], ["Hf", 0.2189, 0.7795, 0.1108], ["O", 0.9536, 0.2805, 0.0127], ["O", 0.399, 0.3556, 0.0118], ["O", 0.1667, 0.3044, 0.5985], ["Hf", 0.9641, 0.2999, 0.5861], ["Ga", 0.7084, 0.9812, 0.0568], ["O", 0.7331, 0.921, 0.55], ["O", 0.0619, 0.4684, 0.8345], ["Ga", 0.4216, 0.9384, 0.0475], ["O", 0.8215, 0.8808, 0.9764], ["O", 0.3039, 0.9418, 0.5353], ["O", 0.2514, 0.1538, 0.0826], ["Ga", 0.5954, 0.9981, 0.5886], ["Ga", 0.4832, 0.2423, 0.5669], ["Hf", 0.211, 0.0928, 0.2493], ["Ga", 0.9021, 0.7776, 0.0738], ["Ga", 0.535, 0.0051, 0.8278], ["Ga", 0.7539, 0.7545, 0.5734], ["O", 0.864, 0.9934, 0.371], ["O", 0.9269, 0.9343, 0.7167], ["O", 0.4162, 0.0763, 0.9232], ["O", 0.1804, 0.7437, 0.6691], ["Ga", 0.8763, 0.1102, 0.2591], ["O", 0.7265, 0.3939, 0.1158], ["O", 0.6562, 0.6724, 0.1194], ["Hf", 0.437, 0.5868, 0.482], ["O", 0.8303, 0.3933, 0.6796], ["O", 0.8306, 0.0822, 0.1071], ["O", 0.0436, 0.0372, 0.2514], ["O", 0.8289, 0.1779, 0.5695], ["Ga", 0.3568, 0.8759, 0.3924], ["O", 0.4045, 0.3575, 0.4771], ["O", 0.6162, 0.3005, 0.6346], ["O", 0.0078, 0.8728, 0.5006], ["O", 0.2599, 0.5194, 0.4588], ["Hf", 0.9892, 0.8678, 0.3152], ["O", 0.3194, 0.7282, 0.4429], ["O", 0.2661, 0.1552, 0.4147], ["Hf", 0.565, 0.0669, 0.2981], ["O", 0.5223, 0.6594, 0.3509], ["O", 0.2603, 0.9205, 0.0075], ["O", 0.8405, 0.5247, 0.265], ["O", 0.1882, 0.2436, 0.8502], ["O", 0.4192, 0.7867, 0.1127], ["O", 0.1361, 0.2616, 0.2735]]}, "structure_after_r2scan": {"lattice_angstrom": [[11.035, 0.312, 0.046], [0.312, 11.413, -0.133], [0.046, -0.133, 11.177]], "sites_fractional": [["O", 0.6531, 0.9412, 0.2043], ["O", 0.3609, 0.182, 0.6691], ["O", 0.542, 0.1053, 0.4844], ["O", 0.0405, 0.6785, 0.3593], ["O", 0.4852, 0.935, 0.6975], ["Ga", 0.5529, 0.6602, 0.722], ["O", 0.7004, 0.1929, 0.3045], ["O", 0.3088, 0.404, 0.2485], ["O", 0.2277, 0.9003, 0.2773], ["Hf", 0.2804, 0.4867, 0.0926], ["O", 0.5764, 0.9156, 0.9646], ["Ga", 0.0339, 0.3168, 0.1569], ["O", 0.9095, 0.6161, 0.0301], ["O", 0.2518, 0.6308, 0.2063], ["Ga", 0.6944, 0.4346, 0.5908], ["O", 0.7605, 0.7045, 0.4227], ["Ga", 0.202, 0.638, 0.3633], ["Hf", 0.7408, 0.3683, 0.3054], ["Ga", 0.032, 0.3202, 0.8818], ["Hf", 0.3319, 0.834, 0.6991], ["Ga", 0.7864, 0.5523, 0.1156], ["O", 0.4673, 0.2191, 0.2472], ["O", 0.6031, 0.1406, 0.058], ["Ga", 0.9038, 0.9946, 0.878], ["O", 0.4398, 0.5518, 0.025], ["O", 0.5205, 0.9005, 0.3743], ["O", 0.4116, 0.0291, 0.1856], ["O", 0.4331, 0.7543, 0.8403], ["O", 0.5874, 0.5604, 0.8503], ["O", 0.9093, 0.6676, 0.592], ["O", 0.0441, 0.1248, 0.5483], ["Ga", 0.5005, 0.4263, 0.89], ["O", 0.628, 0.0957, 0.7285], ["O", 0.8087, 0.4183, 0.4664], ["O", 0.7937, 0.1249, 0.8847], ["O", 0.3891, 0.4177, 0.7682], ["Hf", 0.7454, 0.2354, 0.7473], ["Hf", 0.899, 0.0151, 0.5495], ["Hf", 0.9149, 0.5741, 0.4266], ["O", 0.9991, 0.7339, 0.8492], ["Hf", 0.4213, 0.1916, 0.0714], ["O", 0.1175, 0.4233, 0.0786], ["O", 0.8492, 0.7991, 0.2281], ["O", 0.4379, 0.7112, 0.6066], ["O", 0.5929, 0.5593, 0.5829], ["Hf", 0.2036, 0.0674, 0.9141], ["O", 0.2244, 0.9938, 0.746], ["Ga", 0.2731, 0.3181, 0.7418], ["Hf", 0.2064, 0.3507, 0.4251], ["O", 0.6495, 0.3186, 0.8922], ["O", 0.0543, 0.8159, 0.1314], ["O", 0.0405, 0.0373, 0.9429], ["O", 0.576, 0.4393, 0.3635], ["Hf", 0.2246, 0.0926, 0.5869], ["Ga", 0.0452, 0.5932, 0.9166], ["O", 0.9534, 0.2402, 0.761], ["Hf", 0.5287, 0.686, 0.983], ["Hf", 0.6575, 0.7746, 0.2849], ["Ga", 0.4488, 0.3585, 0.3218], ["O", 0.6823, 0.7506, 0.7218], ["O", 0.1931, 0.631, 0.9874], ["O", 0.0371, 0.4331, 0.4637], ["Hf", 0.0157, 0.7781, 0.6828], ["Hf", 0.7563, 0.2422, 0.0289], ["O", 0.901, 0.2772, 0.2503], ["Hf", 0.2256, 0.7686, 0.0945], ["O", 0.9388, 0.2913, 0.0153], ["O", 0.3972, 0.3469, 0.006], ["O", 0.1658, 0.3012, 0.6052], ["Hf", 0.9626, 0.2996, 0.5953], ["Ga", 0.7044, 0.9878, 0.0571], ["O", 0.7381, 0.92, 0.556], ["O", 0.0608, 0.4627, 0.8243], ["Ga", 0.4244, 0.9314, 0.0502], ["O", 0.8247, 0.89, 0.9757], ["O", 0.3047, 0.9367, 0.5365], ["O", 0.2376, 0.1525, 0.0854], ["Ga", 0.5933, 0.9952, 0.5942], ["Ga", 0.481, 0.2369, 0.5745], ["Hf", 0.2085, 0.0873, 0.2522], ["Ga", 0.9051, 0.7779, 0.0669], ["Ga", 0.536, 0.0125, 0.8327], ["Ga", 0.7532, 0.7558, 0.5806], ["O", 0.86, 0.9996, 0.3714], ["O", 0.9309, 0.9425, 0.7199], ["O", 0.4077, 0.0793, 0.9245], ["O", 0.1866, 0.7457, 0.6721], ["Ga", 0.8735, 0.1168, 0.2616], ["O", 0.7179, 0.4036, 0.1206], ["O", 0.6701, 0.679, 0.1139], ["Hf", 0.4518, 0.5966, 0.4638], ["O", 0.8177, 0.3948, 0.6916], ["O", 0.8239, 0.0912, 0.1085], ["O", 0.0379, 0.0397, 0.2499], ["O", 0.8224, 0.1818, 0.5789], ["Ga", 0.3553, 0.8732, 0.3887], ["O", 0.3918, 0.3313, 0.4746], ["O", 0.6079, 0.3094, 0.6354], ["O", 0.0123, 0.875, 0.4982], ["O", 0.2727, 0.5174, 0.4487], ["Hf", 0.9955, 0.8704, 0.3116], ["O", 0.3201, 0.7255, 0.421], ["O", 0.2643, 0.1405, 0.4164], ["Hf", 0.5622, 0.0703, 0.3022], ["O", 0.5373, 0.6661, 0.3352], ["O", 0.265, 0.913, 0.9957], ["O", 0.8421, 0.5227, 0.2686], ["O", 0.1854, 0.2401, 0.855], ["O", 0.4217, 0.7794, 0.105], ["O", 0.1329, 0.2623, 0.2811]]}, "run_times": ["r²SCAN and HSE06 on the channel's crystal in our DFT code (8 atoms): 279 s on 16 vCPUs (AMD EPYC).", "melt, quench and vibrations of the glass with PET-MAD, 6 runs (110 atoms): 1,076 to 1,685 s each on 4 vCPUs (Intel Xeon).", "r²SCAN relaxation of the glass in our DFT code, 6 runs (110 atoms): 216 to 539 s each on 16 vCPUs (AMD EPYC).", "levels of the glass in our DFT code, once with HSE06 and twice with dielectric-dependent PBE0, 6 runs (110 atoms): 463 to 854 s each on 16 vCPUs (AMD EPYC, Intel Xeon).", "melt and quench of the insulator on the channel with PET-MAD, 10 runs (254 atoms): 666 to 1,337 s each on 16 vCPUs (AMD EPYC, Intel Xeon).", "r²SCAN relaxation of the stack in our DFT code, 10 runs (254 atoms): 360 to 1,750 s each on 16 vCPUs (AMD EPYC, Intel Xeon)."]}